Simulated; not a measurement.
{"title": "Ordered monolayers of R–OH (R = phenyl) on bare monoclinic WO₃(001)", "method": "Plane-wave PAW DFT in VASP 6.6.1, at 0 K with no vibrations. rev-vdW-DF2 relaxed the structures, and r²SCAN+rVV10, optB88-vdW and BEEF-vdW are single points on those. The three vdW-DFs use VASP's recommended PAW datasets at 500 eV, and r²SCAN+rVV10 harder ones at 600 eV. The single points have real-space projectors, a dipole correction and on a metal a finer mesh of k-points than the relaxations. Smearing is Gaussian, of 0.15 eV on a metal and otherwise 0.03, and energies are extrapolated to none. At each density, rigid molecules with extended chains were packed from random starts, the learned potential PET-MAD-S with D3 relaxed and varied the best of those, and DFT relaxed the lowest few. The free molecule is the lowest of up to four conformers, with its chain extended. A second search on the potential began from the lowest arrangements of the heads and their protons that it had found with ethyl tails.", "known_errors": "This kind of calculation missed our marks against measured monolayers, each of which was compared at its measured density, or else at the one with the lowest energy per molecule. For 33 layers the change of work function was off by 0.5 to 0.6 eV (69 to 87%, by the functional), mostly too negative, which is about as poor as guessing one value. Only 8 of those were measured from a clean face, and there rev-vdW-DF2 was off by 0.4 eV (56%). The tilts of 22 were off by 23° (109%), mostly too large. The thicknesses of 13 were off by 18%, and the densities of 18 by 19%, both mostly too small. The energies are unchecked. A second, harder search of 55 random layers found a packing over 0.1 eV lower for 3 of them, by up to 0.3 eV (16%). It moved their changes of work function, which depend strongly on the packing, by about 0.14 eV (12%) on average, and by up to 1.6 eV. Finer k-points moved 16 layers' energies by at most 0.02 eV (0.3% on average). The layer is a perfect crystal with at most three molecules in its cell, on a flat face. So small a cell can space the heads unevenly, which overstates a layer's crowding. A real layer has disordered chains, domains and pinholes, and may rebuild the face, as thiolates do on Cu, Ag and Au by binding adatoms. The search started from the stated form of the head, with acidic protons free to move, so another form may be lower. No barrier to forming the layer, or to its falling apart, was calculated. The energies leave out the entropy that a gas loses on binding, and any solvent, so they don't by themselves say which density forms. ", "face": {"name": "bare monoclinic WO₃(001)", "made": "The slab was cut from the bulk crystal, with 4 layers of octahedra, of which the lowest 2 are held. Half of the outer W keep their upright O. Its back is bare and relaxed. It keeps the lattice constants of r²SCAN+rVV10, and was relaxed again in each layer's own cell.", "caveat": "The crystal's relaxed lattice is up to 2.5% from the measured one (Acta Cryst. B 25, 1420), and the slab's W planes lie 3 to 4% further apart than in that relaxed crystal."}, "molecule": {"formula": "C₆H₆O", "smiles": "Oc1ccccc1", "R": "phenyl"}, "equation": "R–OH → RO* + H*", "notation": "* marks what is on the face, and a negative energy is downhill from the clean face and the gas. The H* is on one of the face's anions. A tilt is from the face's normal, and the thickness runs from the clean face's highest atom to each molecule's highest, both other than H, and is averaged over the cell's molecules. The change of work function is that of the vacuum level over the face, against that under the slab. It leaves out band bending.", "layers": [{"molecules_per_nm²": 3.69, "area_per_molecule_Å²": 27.1, "molecules_in_the_cell": 2, "k_points": "2×2", "energy_of_the_equation_per_molecule_eV": {"rev-vdW-DF2": -1.29, "r²SCAN+rVV10": -1.41, "optB88-vdW": -1.51, "BEEF-vdW": -0.82}, "energy_per_area_in_rev-vdW-DF2_eV_per_nm²": -4.7, "change_of_work_function_eV": {"rev-vdW-DF2": -1.29, "r²SCAN+rVV10": -1.27, "optB88-vdW": -1.3, "BEEF-vdW": -1.26}, "tilt_of_each_tail_degrees": [40, 36], "thickness_Å": 3.2, "each_molecule's_bonds_to_the_face_Å": ["O–W 2.37", "O–W 2.40"], "packings_relaxed_with_the_potential": 325, "DFT's_other_packings_above_it_eV_per_molecule": [0.01, 0.26], "doubts": ["Some of these results are doubtful; see the notes after them."], "notes_on_the_results": {"doubts": ["Protons moved as it relaxed. In each cell the molecules have given none to the face, where by the equation they give 2. The values are of the relaxed structure."]}}, {"molecules_per_nm²": 1.84, "area_per_molecule_Å²": 54.2, "molecules_in_the_cell": 1, "k_points": "2×2", "energy_of_the_equation_per_molecule_eV": {"rev-vdW-DF2": -1.18, "r²SCAN+rVV10": -1.28, "optB88-vdW": -1.36, "BEEF-vdW": -0.77}, "energy_per_area_in_rev-vdW-DF2_eV_per_nm²": -2.2, "change_of_work_function_eV": {"rev-vdW-DF2": -0.95, "r²SCAN+rVV10": -0.93, "optB88-vdW": -0.96, "BEEF-vdW": -0.92}, "tilt_of_each_tail_degrees": [42], "thickness_Å": 3.0, "each_molecule's_bonds_to_the_face_Å": ["O–W 2.34"], "packings_relaxed_with_the_potential": 159, "DFT's_other_packings_above_it_eV_per_molecule": [0.02, 0.46], "doubts": ["Some of these results are doubtful; see the notes after them."], "notes_on_the_results": {"doubts": ["Protons moved as it relaxed. In each cell the molecules have given none to the face, where by the equation they give 1. The values are of the relaxed structure."]}}], "between_the_densities": {"molecules_per_nm²_with_the_lowest_energy_per_molecule": {"rev-vdW-DF2": 3.69, "r²SCAN+rVV10": 3.69, "optB88-vdW": 3.69, "BEEF-vdW": 3.69}, "one_density_is_within_0.05_eV_of_the_lowest_in_every_method": true, "energy_of_each_added_molecule_eV": {"from 1.84 to 3.69 per nm²": {"rev-vdW-DF2": -1.4, "r²SCAN+rVV10": -1.5, "optB88-vdW": -1.7, "BEEF-vdW": -0.9}}, "note": "An added molecule's energy is a small difference between two layers, which magnifies their errors several times."}, "structure_of_one_layer": {"molecules_per_nm²": 3.69, "cell_Å": [[5.187, 5.208, 0.0], [-5.229, 5.208, 0.0], [0.0, 0.0, 42.0]], "atoms_Å": ["O -0.80 6.32 1.00 held", "O -1.10 1.44 1.01 held", "O 2.88 4.85 2.70 held", "O -2.56 7.49 2.78 held", "O -4.86 5.13 2.78 held", "W 4.05 6.33 2.66 held", "W -1.08 6.26 2.66 held", "O -2.29 4.81 2.75 held", "O 0.05 7.77 3.19 held", "W -3.74 3.76 3.41 held", "W 1.56 3.66 3.41 held", "O 0.37 5.11 3.17 held", "O 2.63 7.51 3.17 held", "O 0.11 2.53 3.24 held", "O 4.07 5.95 4.96 held", "O -1.42 6.23 4.98 held", "O 1.92 3.69 5.10 held", "O -3.69 4.07 5.10 held", "O 0.40 7.39 6.67 held", "O -2.21 2.54 6.73 held", "O 0.05 4.71 6.72 held", "W -1.01 6.20 6.66 held", "W -1.07 1.10 6.66 held", "O 0.46 2.13 6.73 held", "O 2.63 5.15 7.22 held", "W 1.60 3.62 7.29 held", "W -3.71 3.69 7.29 held", "O -0.02 9.96 7.22 held", "O -2.19 7.70 7.23 held", "O -2.53 5.11 7.28 held", "O -0.68 6.24 8.86 held", "O -0.98 1.37 8.87 held", "O 1.49 8.44 9.00", "O 1.20 3.57 9.01", "O 3.12 4.64 10.54", "O -2.55 7.25 10.64", "O -4.64 5.11 10.64", "W 4.22 6.14 10.59", "W -1.04 6.15 10.59", "O -2.04 4.59 10.59", "O 0.02 7.72 11.15", "W 1.59 8.73 11.15", "W 1.59 3.58 11.17", "O 0.55 5.14 11.11", "O 2.68 7.22 11.11", "O 0.10 2.47 11.22", "O 4.18 5.75 12.77", "O -1.37 6.04 12.76", "O 2.03 3.60 12.88", "O -3.48 3.91 12.88", "O 0.05 7.73 14.44", "O -2.52 2.03 14.57", "O 0.54 5.11 14.59", "W -1.01 6.20 14.49", "W 4.23 6.18 14.48", "O 0.13 2.48 14.41", "O 3.13 4.71 15.20", "W 1.63 3.60 15.07", "W 1.61 8.79 15.04", "O 0.51 10.33 14.98", "O -2.53 7.22 14.99", "O -2.03 4.64 15.14", "O 1.36 8.36 16.72", "O 1.14 3.46 16.74", "O -0.55 6.46 16.80", "C -1.41 6.75 17.86", "C -1.13 7.82 18.72", "C -1.98 8.06 19.79", "C -3.11 7.27 20.00", "C -3.38 6.21 19.13", "C -2.53 5.94 18.06", "H -0.25 8.44 18.54", "H -1.77 8.90 20.46", "H -3.79 7.48 20.84", "H -4.26 5.58 19.29", "H -2.71 5.08 17.42", "O -0.72 1.53 16.80", "C -1.52 1.65 17.94", "C -2.46 0.67 18.21", "C -3.28 0.80 19.34", "C -3.14 1.90 20.19", "C -2.17 2.87 19.91", "C -1.36 2.75 18.78", "H -2.56 -0.20 17.57", "H -4.03 0.03 19.54", "H -3.79 2.00 21.06", "H -2.05 3.73 20.57", "H -0.61 3.52 18.54", "H 0.25 7.06 16.88", "H 0.01 2.22 16.86"]}, "run_times": ["rev-vdW-DF2 relaxation of a molecule in VASP, with the learned potential PET-MAD-S choosing the steps (13 atoms): 161 s on 32 vCPUs (AMD EPYC).", "single points of a molecule in VASP, in rev-vdW-DF2, optB88-vdW, BEEF-vdW (13 atoms): 359 s on 32 vCPUs (AMD EPYC).", "single points of a molecule in VASP, in r²SCAN+rVV10 (13 atoms): 249 s on 32 vCPUs (AMD EPYC).", "search over packings with the learned potential PET-MAD-S and D3, 6 runs (82 to 90 atoms): 749 to 1,169 s each on 32 vCPUs (AMD EPYC, Intel Xeon).", "rev-vdW-DF2 relaxation in VASP, with the learned potential PET-MAD-S choosing the steps, 9 runs (64 to 90 atoms): 776 to 8,739 s each on 32 vCPUs (AMD EPYC, Intel Xeon).", "single points in VASP, in rev-vdW-DF2, optB88-vdW, BEEF-vdW, 3 runs (64 to 90 atoms): 479 to 597 s each on 32 vCPUs (AMD EPYC, Intel Xeon).", "single points in VASP, in r²SCAN+rVV10, 3 runs (64 to 90 atoms): 677 to 1,815 s each on 32 vCPUs (AMD EPYC, Intel Xeon).", "single points in VASP, in rev-vdW-DF2, with spin, 2 runs (77 to 90 atoms): 518 to 600 s each on 32 vCPUs (AMD EPYC).", "search over packings with the learned potential PET-MAD-S and D3, 6 runs (73 to 77 atoms): 398 to 686 s each on 16 vCPUs (AMD EPYC)."]}